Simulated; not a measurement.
{"formula": "SrSc(BO3)2", "space_group": "R-3", "property": "magnetic ordering temperature, exchange couplings and magnons", "method": {"name": "r²SCAN linear response, with a classical Monte Carlo", "program": "The DFT code and UppASD 6.0.2"}, "notes": ["These values belong to the calculated collinear order, which may well not be the real one, and another order would have others.", "The spins are turned slightly, with all the electrons free to relax, and the energy is mapped on E = −Σ J e·e over pairs of unit vectors, so a positive J favours parallel spins.", "The Curie–Weiss temperature is much rougher than an ordering temperature, and can have the wrong sign where couplings compete.", "A coupling's neighbours are the number of such pairs that an atom of its first site has, on average.", "The remaining notes are on the crystal's structure and ground state.", "r²SCAN can give a metal moments that are too large, or that the real one lacks, and can choose the wrong order."], "caution": "Some of these results are doubtful; see the notes after them.", "structure": {"cell": {"a": 5.024, "c": 16.76}, "sites": [["Sr", "3a", 0, 0, 0], ["Sc", "3b", 0, 0, 0.5], ["B", "6c", 0, 0, 0.2399], ["O", "18f", 0.0391, 0.4253, 0.9081]], "relaxed_in": "r²SCAN", "starting_structure": "a calculated one from the Alexandria database"}, "values": {"curie_temperature_K": 61, "mean_field_temperature_K": 140, "curie_weiss_temperature_K": 140, "model_keeps_the_order": true, "magnon_bandwidth_meV": 631, "spin_wave_stiffness_meV_Å2": 421, "exchange_stiffness_pJ_per_m": 1.4, "mean_spins_with_what_they_induce_μB": {"O": 0.17}, "chief_couplings": [{"pair": "O–O", "distance_Å": 2.36, "neighbours": 2, "J_meV": 14.3}, {"pair": "O–O", "distance_Å": 2.92, "neighbours": 2, "J_meV": 0.25}, {"pair": "O–O", "distance_Å": 3.02, "neighbours": 2, "J_meV": 0.28}, {"pair": "O–O", "distance_Å": 3.16, "neighbours": 1, "J_meV": -0.28}, {"pair": "O–O", "distance_Å": 3.24, "neighbours": 1, "J_meV": 0.27}, {"pair": "O–O", "distance_Å": 3.54, "neighbours": 2, "J_meV": 0.21}, {"pair": "O–O", "distance_Å": 4.2, "neighbours": 1, "J_meV": 1.4}, {"pair": "O–O", "distance_Å": 5.12, "neighbours": 1, "J_meV": 0.9}, {"pair": "O–O", "distance_Å": 6.26, "neighbours": 2, "J_meV": 0.7}]}, "ground_state": {"method": "r²SCAN", "program": "dft", "energy_above_hull_meV_per_atom": 101, "magnetic_order": "ferromagnetic", "kind_of_order_is_decided_in_this_method": false}, "notes_on_the_results": {"notes": ["No d or f shell in it has a moment of over 0.25 μB, so the model takes the atoms with the largest moments for its spins. Such moments needn't act as rigid spins, so its temperatures may be far off.", "An oxide or a halide without a gap is often a false metal, whose couplings can be far from the real crystal's.", "In this calculation it is a metal.", "All of one atom's couplings add up to: O +36.2 meV. The model fades them out between 12 and 24 Å, and each sum is of the faded ones, though the chief couplings are given whole.", "In the model this order is stable against every small turn, so no spiral, canting or other order lies lower.", "Moments this small change their size as they turn, which the model leaves out, so the temperatures may be wrong by a factor of two or more.", "The magnons are from linear spin-wave theory without anisotropy. Their stiffness is the geometric mean of three principal values that run from 240 to 560 meV Å². The higher magnons would be broadened by the electrons' spin flips. The model holds these small moments at a fixed size, so its magnons may be far off.", "The response is on a k-mesh of 800 points, with a smearing of 0.1 eV.", "A metal's distant couplings converge slowly. In our test on 142 metals of up to 16 atoms, by the force theorem, a k-mesh 1.5 times as fine, with the couplings faded out by 36 Å, changed the mean-field temperature by a median 1%. It changed those stiffnesses and magnon speeds that we would give as values by a median 3%, and one in ten by over 14%, and it reversed the order's stability against small turns in 9 of the metals.", "The remaining notes are on the crystal's structure and ground state.", "The magnetic order is undecided, since a rougher run with opposed spins, which are slight within the atomic spheres, ended near or below parallel spins and wasn't followed up.", "The crystal's carriers and moments are those of holes in its anions' p bands. A functional without exact exchange spreads such holes too far, and so can a hybrid on the same symmetric structure. A real crystal would probably trap them, on single anions or in bonds between two, and not be a magnetic metal."]}, "run_times": {"this_property": ["r²SCAN single point (10 atoms, 162 k-points, spin-polarised, light settings): 11 s on 4 vCPUs (Intel Xeon).", "r²SCAN single point with exchange couplings (10 atoms, 800 k-points, spin-polarised): 8.4 min on 8 vCPUs (Intel Xeon).", "UppASD, classical Heisenberg Monte Carlo temperature scan with the model's ground state and spin waves (6 spins and 8,556 couplings per cell, supercells of some thousands of spins): 5.7 min on 2 vCPUs (AMD EPYC).", "Together these used 80 vCPU-minutes."]}}